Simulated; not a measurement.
{"formula": "Ba3Ni(CN)3", "space_group": "P6_3/m", "property": "optical response and colour of a metal", "method": {"name": "r²SCAN", "program": "dft", "known_error": "In our tests on 21 metals, its reflectance near 633 nm missed the measured one by 4 percentage points in the median, but by 19 to 28 in copper, TiN and AuAl₂, and in an earlier test by 38 in VN."}, "notes": ["The spectrum is that of independent particles, without local fields or spin–orbit coupling. The free electrons' damping isn't calculated, but taken as 0.1 eV. The transitions between bands are smeared by 0.1 eV, and their lifetimes, which would smooth peaks and dips, are left out.", "A reflectance is a flat surface's at normal incidence, and the colour is that of its mirror reflection in daylight. They and ε are means over polarisations. The film is free-standing and has that mean ε, and the sunlight is AM1.5G. The sphere is far smaller than the wavelength, and a value for a range is a mean over photon energy. The dip is the lowest clear local minimum from 390 to 750 nm, and its place is only rough."], "caution": "Some of these results are doubtful; see the notes after them.", "structure": {"cell": {"a": 9.2, "c": 5.789}, "sites": [["Ba", "6h", 0.3543, 0.0561, 0.25], ["Ni", "2c", "1/3", "2/3", 0.25], ["C", "6h", 0.1474, 0.6806, 0.25], ["N", "6h", 0.0192, 0.689, 0.25]], "relaxed_in": "r²SCAN", "starting_structure": "a calculated one from the Open Quantum Materials Database"}, "values": {"unscreened_plasma_energy_of_free_electrons_eV": null, "polarisation_of_plasmon_and_onset": "none, as they are those of the mean ε", "lowest_plasmon_eV": null, "interband_onset_eV": null, "reflectance_percent": {"450 nm": 24, "550 nm": 37, "633 nm": 38, "650 nm": 39}, "permittivity_at_633_nm": {"ε1": 1.9, "ε2": 7.9}, "dip_in_reflectance": {"wavelength_nm": 390, "reflectance_percent": 10}, "interband_ε2": {"0.5 eV": 1.3, "0.75 eV": 0.8, "1 eV": 2.9, "1.25 eV": 14, "1.5 eV": 16, "2 eV": 7.9, "3 eV": 2.3, "5 eV": 1.9}, "colour_CIELAB": {"L*": 66, "a*": -5, "b*": 16, "C*": 16}, "sunlight_absorbed_by_an_opaque_piece_percent": 65, "daylight_through_a_10_nm_film_percent": 52, "width_of_hyperbolic_range_eV": 0.32, "absorption_of_a_small_sphere_in_water_um2_per_um3": {"400 to 700 nm": 29, "700 to 1350 nm": 4.3}, "mean_interband_ε2_from_800_to_2500_nm": 6.8}, "ground_state": {"method": "r²SCAN", "program": "dft", "energy_above_hull_meV_per_atom": 0, "magnetic_order": "none"}, "notes_on_the_results": {"notes": ["In this method it is a semimetal, whose few free carriers depend on how the Fermi level is smeared. Their plasma energy comes out about 1.4 eV (0.8 across c and 2.2 along c), which is too rough to count as a value, and the plasmon gets none either.", "Up to 8 eV, the mean ε₂ of the transitions between bands has local peaks of 15 at 1.4 eV and 5.9 at 4.0 eV. It is already over 1 at 0.3 eV, the lowest energy that is looked at, so no onset is given. But it falls under 1 higher up. Counting only energies below 5 eV, it stays there longest from 0.66 eV, and that stretch ends at 0.86 eV.", "At 633 nm, by axis, ε is −0.79 + 7.3i across c and 7.3 + 9.1i along c. Depending on the polarisation, it reflects 39% across c and 35% along c, a contrast of 5 points by the unrounded values.", "Between 0.5 and 5 eV, a small sphere of it in water absorbs with its most prominent peak at 4.86 eV, where its cross-section for each volume is 93 μm² per μm³ and ε is −1.6 + 2.9i for the polarisation that absorbs most. The sphere's plasmon needs ε₁ near −3.5 and a small ε₂.", "From 0.44 eV to 0.76 eV the crystal is hyperbolic: ε₁ is negative for one polarisation and positive for another, and in both larger in size than ε₂. The loss matters least at 0.51 eV, where ε is 7.4 + 2.3i across c and −11 + 3.5i along c. Its lower end is set by the positive ε₁, and just beyond it ε is 4.1 + 4.5i across c. Its upper end is set by the negative ε₁, and just beyond it ε is −1.3 + 1.3i along c.", "The remaining notes are on the crystal's structure and ground state.", "The ground state's bands, in r²SCAN, touch or overlap only slightly, and that functional can close a real gap."]}, "run_times": {"this_property": ["r²SCAN single point with independent-particle optics (20 atoms, 200 k-points, 236 bands, k·p interpolation between the k-points): 45 s on 16 vCPUs (AMD EPYC)."]}}